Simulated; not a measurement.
{"formula": "BaPt2Sb2", "space_group": "C2/m", "property": "optical response and colour of a metal", "method": {"name": "r²SCAN", "program": "dft", "known_error": "In our tests on 21 metals, its reflectance near 633 nm missed the measured one by 4 percentage points in the median, but by 19 to 28 in copper, TiN and AuAl₂, and in an earlier test by 38 in VN."}, "notes": ["The spectrum is that of independent particles, without local fields or spin–orbit coupling. The free electrons' damping isn't calculated, but taken as 0.1 eV. The transitions between bands are smeared by 0.1 eV, and their lifetimes, which would smooth peaks and dips, are left out.", "A reflectance is a flat surface's at normal incidence, and the colour is that of its mirror reflection in daylight. They and ε are means over polarisations. The film is free-standing and has that mean ε, and the sunlight is AM1.5G. The sphere is far smaller than the wavelength, and a value for a range is a mean over photon energy.", "The lowest plasmon is taken as the first energy at which ε₁ rises through zero with an ε₂ under 2, or under 5 if that zero is sharp. The strongest peak of energy loss can lie far higher. Over 8 eV ε₁ often grazes zero, so the plasmon can be many eV wide, and another zero could have counted. Its energy hasn't been tested against measurement."], "structure": {"cell": {"a": 6.792, "b": 6.809, "c": 10.544, "beta": 91.49}, "sites": [["Ba", "4i", 0.2452, 0, 0.2459], ["Pt", "4g", 0, 0.2126, 0], ["Pt", "4i", 0.2532, 0, 0.6198], ["Sb", "4h", 0, 0.2502, 0.5], ["Sb", "4i", 0.2769, 0, 0.8805]], "relaxed_in": "r²SCAN", "starting_structure": "a calculated one from the Open Quantum Materials Database"}, "values": {"unscreened_plasma_energy_of_free_electrons_eV": 4.08, "least_unscreened_plasma_energy_over_polarisations_eV": 2.42, "polarisation_of_plasmon_and_onset": "in the direction in which the crystal conducts best", "lowest_plasmon_eV": 12.77, "interband_onset_eV": null, "reflectance_percent": {"450 nm": 38, "550 nm": 44, "633 nm": 49, "650 nm": 50}, "permittivity_at_633_nm": {"ε1": -2.3, "ε2": 11}, "interband_ε2": {"0.5 eV": 48, "0.75 eV": 30, "1 eV": 27, "1.25 eV": 25, "1.5 eV": 17, "2 eV": 11, "3 eV": 8.7, "5 eV": 8.1}, "plasmonic_quality_−ε1/ε2_at_633_nm": 0.2, "colour_CIELAB": {"L*": 72, "a*": 3, "b*": 8, "C*": 8}, "sunlight_absorbed_by_an_opaque_piece_percent": 45, "daylight_through_a_10_nm_film_percent": 40, "width_of_hyperbolic_range_eV": 0.0, "absorption_of_a_small_sphere_in_water_um2_per_um3": {"400 to 700 nm": 23, "700 to 1350 nm": 7.3}, "mean_interband_ε2_from_800_to_2500_nm": 27}, "ground_state": {"method": "r²SCAN", "program": "dft", "energy_above_hull_meV_per_atom": 0, "magnetic_order": "none"}, "notes_on_the_results": {"notes": ["The free electrons' plasma energy is 4.08 eV (4.7 along a, 4.7 along b and 2.4 along c). The plasmon is given for light polarised in the direction in which the crystal conducts best. That polarisation's ε₁ first rises through zero at 3.38 eV, but with an ε₂ of 7.5 that is too damped to count as a plasmon. The lowest zero that is sharp, or has little loss, is the plasmon at 12.77 eV.", "For light polarised in the direction in which the crystal conducts best, the ε₂ of the transitions between bands is already over 1 at 0.3 eV, the lowest energy that is looked at, so no onset is given. A clear window, in which it stays under 1 just above the plasmon, is looked for only where the plasmon lies under 5 eV.", "At 633 nm, depending on the polarisation, the reflectance runs from 46 to 51%, a contrast of 5 points.", "The absorption of a small sphere of it in water has no strong, clear peak between 0.5 and 5 eV, but rises to 48 μm² per μm³ by 5 eV. The sphere's plasmon needs ε₁ near −3.5 and a small ε₂.", "From 2.10 eV to 3.39 eV, ε₁ is negative for one polarisation and positive for another, and that is the widest of several such stretches. But to count as hyperbolic it has to be larger in size than ε₂ in both, and no such range is 0.05 eV wide. Within that stretch it comes nearest at 2.44 eV, where ε is −3.7 + 10i at 13° from a and 2.1 + 4.9i at 11° from c."]}, "run_times": {"this_property": ["r²SCAN single point with independent-particle optics (10 atoms, 256 k-points, 98 empty bands): 23 min on 16 vCPUs (AMD EPYC)."]}}